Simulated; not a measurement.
{"formula": "NiS2O6", "space_group": "R3", "property": "refractive index and optical absorption", "method": {"name": "r²SCAN+U+rVV10 by independent particles, moved to HSE06's gap, without excitons, local fields, phonons or spin–orbit coupling", "program": "dft", "known_error": "We have no test on magnets, and in our tests on 54 other crystals with direct gaps over 1.2 eV, it missed the refractive index measured below the gap by 3% on average."}, "notes": ["In a magnet one shift for all transitions is crude, and those within an ion's own shell, which colour many such crystals, are missing. Local fields would lower the index and the absorption most for light polarised perpendicular to its layers. In our tests on four layered semiconductors, that index less the one within the layers was 0.2 to 0.6 too high, so a large birefringence may be half the real one, and a small one many times too small or of the wrong sign.", "The onsets share the error of HSE06's gap. In our tests on 44 magnetic insulators of 3d metals, HSE06 missed the measured gap, mostly an edge of absorption, by 0.7 eV on average, and was usually too wide.", "The remaining notes are on the crystal's structure and ground state.", "In our tests on oxides of divalent Mn or Ni, the gap in r²SCAN with a U was mostly too narrow, by up to 1.8 eV.", "r²SCAN+U+rVV10 can choose the wrong magnetic order, or give one to a crystal that really has none."], "caution": "Some of these results are doubtful; see the notes after them.", "values": {"refractive_index_at_long_wavelengths": 1.73, "electronic_permittivity": 2.99, "refractive_index_at_589_nm": 1.75, "refractive_index_at_589_nm_by_polarisation": {"across c": 1.77, "along c": 1.7}, "birefringence_at_long_wavelengths": 0.073, "birefringence_at_589_nm": 0.076, "abbe_number": 52, "onset_of_direct_absorption_at_1_per_μm_eV": 5.1, "onset_above_band_gap_eV": 0.24, "onset_of_direct_absorption_at_10_per_μm_eV": 6.29, "direct_absorption_at_589_nm_per_μm": 0, "efficiency_of_an_ideal_solar_cell_0.5_μm_thick_by_direct_absorption_percent": 0.0}, "structure": {"cell": {"a": 4.888, "c": 16.311}, "sites": [["Ni", "3a", 0, 0, 0], ["S", "3a", 0, 0, 0.27], ["S", "3a", 0, 0, 0.3977], ["O", "9b", 0.0621, 0.705, 0.9171], ["O", "9b", 0.0633, 0.3564, 0.0839]], "relaxed_in": "r²SCAN+U+rVV10 (U = 2.4 eV on Ni)", "starting_structure": "a calculated one from the Alexandria database"}, "ground_state": {"method": "r²SCAN+U+rVV10", "program": "dft", "energy_above_hull_meV_per_atom": 133, "magnetic_order": "antiferromagnetic"}, "notes_on_the_results": {"notes": ["Every transition is moved up by 1.18 eV, which makes the least direct gap 4.91 eV, as in HSE06. The band gap in HSE06 is 4.87 eV, and without phonons nothing is absorbed between the two.", "The transition across r²SCAN+U+rVV10's least direct gap is forbidden or nearly so: its Kane energy 2|p|²/m is under 0.01 eV. No transition at that point up to 3.0 eV higher has a mean Kane energy of 1 eV.", "The polarisations' onsets lie close together: their spread, from where one reaches 1 per μm to where all do, is 0.04 eV.", "Up to 12 eV, the mean ε₂, smoothed by 0.1 eV, has peaks of 0.35 at 5.4 eV, 1.3 at 6.8 eV, 4.4 at 9.2 eV and 4.5 at 10.8 eV.", "The order of its spins splits polarisations that the given structure makes alike, so the spread of the onsets is unsure, and the birefringence may owe something to that order."]}, "run_times": {"this_property": ["HSE06 single point with band energies (18 atoms, 24 k-points, bands at 8 k-points, spin-polarised): 68 s on 16 vCPUs (AMD EPYC).", "r²SCAN+U+rVV10 single point with independent-particle optics, 2 runs (18 atoms, 256 k-points, spin-polarised): 82 s (1 k-point for the optics, 41 empty bands) and 62 min (61 empty bands, k·p interpolation between the k-points) on 16 vCPUs (AMD EPYC).", "Together these used 17 vCPU-hours."]}}